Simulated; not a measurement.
{"what": "Decomposition of Cl2 in the gas", "formula": "Cl2", "about": "The first step by which one uncharged molecule falls into two, in the gas, which competes with atomic layer deposition. Routes of several steps, chains of radicals, reactions between molecules and those on surfaces weren't searched, and any of them can be far faster. The molecule is a precursor, a co-reactant or a possible by-product of a cycle that deposits a conductor, and may never have been made. Formulas show which atoms are joined, and no multiple bonds.", "method": {"program": "The DFT code, in Gaussian basis sets, with all electrons and scalar relativity (X2C), but for the values that are marked as in plane waves.", "search": "The learned potential OrbMol-v2 searched each species' shapes, conformers and spins. It also ranked the breaking of every bond outside a ring, and the usual eliminations, in which an atom or group moves through a ring of up to six to another that then leaves. It sought the saddles of up to six with low products. DFT followed the loss of each ligand from a metal, and what the potential found likeliest of the rest. Retro-ene steps, those that break two bonds of a ring, and most within one alkyl group weren't searched.", "structures": "The lowest few forms of each low spin, and the saddles, were relaxed in PBE0-D3(BJ), which also gave the harmonic vibrations. That used x2c-TZVPPall on C and H, and the energies' basis on other atoms.", "energies": "Single points on those structures, each with a search for lower electronic states, in x2c-TZVPPall (quadruple zeta from K on) with added diffuse functions, and with no counterpoise correction. Open shells are unrestricted, and so is a singlet where that lowers it. Each species has the spin that is lowest in ωB97M-V, which is the main method, and a saddle has the molecule's. ωB97M(2) is a double hybrid, which can fail badly for a partly filled d shell.", "CCSD(T)": "On restricted Hartree–Fock orbitals, in x2c-TZVPPall, plus MP2's change on going to x2c-QZVPPall with added diffuse functions. Hf to Hg instead have cc-pwCVTZ-PP and cc-pwCVQZ-PP, with core potentials. The valence is correlated, with any shells just under it. It isn't extrapolated to a complete basis.", "plane_waves": "Four functionals that are used on metals' surfaces are shown for comparison, and enter no rate. They are PAW single points on the same structures and spins, with 10 Å or more between periodic images, and cutoffs centred on 510 or 570 eV. RPBE has no dispersion, and optB88-vdW is close kin to rev-vdW-DF2, so their agreement shows little.", "thermal_terms": "An ideal gas of rigid rotors with unscaled harmonic vibrations, in one conformer. The entropy of modes under about 100 cm⁻¹ is damped by Grimme's formula. All the methods share these terms, and the spin–orbit shift.", "charges_and_bond_orders": "Intrinsic charges come from the DFT code's own form of intrinsic atomic orbitals, and bond orders are Wiberg–Mayer indices in similar orbitals.", "rates": "A channel with a saddle has transition-state theory's rate, with no tunnelling. One without is a rough ceiling, as no path was calculated: the equilibrium constant, times the rate at which its products would rejoin at every collision of hard spheres 5 Å across. That ceiling and kT/h cap every channel. A barrier to rejoining, a change of spin or the need to line up can make the real rate lower by powers of ten. Each is then slowed to 100 Pa of N2 by Lindemann and Hinshelwood's formula, with strong collisions and harmonic states. They're forward rates alone, and an error of 10 kJ/mol changes one 8-fold at 300 °C. The shared entropies' error can be tenfold too, and isn't in the spread."}, "check_against_measurements": "On 36 measured main-group bond enthalpies (nearly all to H, halogens or alkyls, and none of them to Ga or In), ωB97M-V is off by a mean of 10 kJ/mol (3.1%), and passes the marks that were set beforehand. Those had too few cases like this molecule's fastest channel to check it. Against 5 measured rates of silanes' and aluminium alkyls' eliminations at high pressure, the rates were off by a mean factor of 18.1 in ωB97M-V, 19.8 in PBE0-D3(BJ) and 86.0 in r²SCAN-D4. As free-energy barriers, in ωB97M-V, 8 differences between them of over 0.2 eV (0.68 on average) were 29% off, and 100% had the right sign. So ωB97M-V missed our pass mark (tenfold, with differences under 50% off and 85% right in sign). No transition metal's rate was checked, nor the slowing at low pressure.", "searched": {"starts_of_the_molecule": 8, "channels_ranked_by_the_learned_potential": 1, "saddles_sought": 0, "saddles_that_it_found": 0}, "channels": [{"reaction": "Cl2 → 2 Cl", "how": "a covalent bond breaks", "products_less_the_molecule": {"enthalpy_at_298_K_kJ_per_mol": {"ωB97M-V": 244.9, "PBE0-D3(BJ)": 244.2, "r²SCAN-D4": 242.1, "ωB97M(2)": 233.9, "CCSD(T)": 229.3}, "agreement": "They agree on its sign, and span 16 kJ/mol, or 6% of ωB97M-V's.", "the_same_in_plane_waves": {"rev-vdW-DF2": 265.1, "r²SCAN+rVV10": 245.2, "optB88-vdW": 254.9, "RPBE": 241.7}, "spin–orbit_shift_within_those_kJ_per_mol (only degenerate radicals' and atoms' first-order lowering)": -7.3, "PBE0-D3(BJ)_entropy_at_298_K_and_1_bar_J_per_mol_K": 108}, "ceiling_on_the_forward_rate_at_300_°C": {"log10_per_s_in_100_Pa_of_N2": {"ωB97M-V": -15.1, "PBE0-D3(BJ)": -15.1, "r²SCAN-D4": -14.9, "ωB97M(2)": -14.1, "CCSD(T)": -13.7}, "in_ωB97M-V": {"at_high_pressure": {"log10_per_s": -7.0, "Arrhenius_energy_kJ_per_mol": 245, "log10_of_the_prefactor_per_s": 15.3}, "log10_of_the_share_of_10_Pa_of_this_reactant_that_this_step_alone_would_split_at_equilibrium": -6.6}}}], "these_channels_together": {"conditions": "10 Pa of the vapour in 100 Pa of N2. In ωB97M-V at 300 °C the fastest is Cl2 → 2 Cl, which has only a ceiling. It's for single molecules, with no oligomer counted.", "fastest_of_them_at_300_°C": "the same in every method", "log10_of_the_ceiling_on_the_forward_rate_per_s": {"100 °C": {"ωB97M-V": -26.8, "PBE0-D3(BJ)": -26.7, "r²SCAN-D4": -26.4, "ωB97M(2)": -25.3, "CCSD(T)": -24.6}, "200 °C": {"ωB97M-V": -19.7, "PBE0-D3(BJ)": -19.7, "r²SCAN-D4": -19.4, "ωB97M(2)": -18.5, "CCSD(T)": -18.0}, "300 °C": {"ωB97M-V": -15.1, "PBE0-D3(BJ)": -15.1, "r²SCAN-D4": -14.9, "ωB97M(2)": -14.1, "CCSD(T)": -13.7}, "400 °C": {"ωB97M-V": -11.9, "PBE0-D3(BJ)": -11.8, "r²SCAN-D4": -11.7, "ωB97M(2)": -11.0, "CCSD(T)": -10.7}}, "spread_across_methods_in_powers_of_ten": {"100 °C": 2.2, "200 °C": 1.7, "300 °C": 1.4, "400 °C": 1.2}, "°C_at_which_the_ceiling_on_the_forward_rate_reaches_0.01_per_s": {"ωB97M-V": "over 800", "PBE0-D3(BJ)": "over 800", "r²SCAN-D4": "over 800", "ωB97M(2)": "over 800", "CCSD(T)": "over 800"}, "°C_at_which_Cl2 → 2 Cl_alone_would_split_1%_of_10_Pa_of_its_reactant_at_equilibrium": {"ωB97M-V": 690, "PBE0-D3(BJ)": 690, "r²SCAN-D4": 680, "ωB97M(2)": 650, "CCSD(T)": 630}}, "species": [{"species": "Cl2", "spin_in_ωB97M-V": "singlet", "in_PBE0-D3(BJ)": {"bond_lengths_Å": {"Cl–Cl": [1.98]}, "dipole_moment_D": 0.0, "highest_filled_level_eV": -8.69, "orbital_gap_eV": 5.61, "zero_point_energy_kJ_per_mol": 3.5, "entropy_at_298_K_J_per_mol_K": 223, "atoms_Å": "Cl 0.000 0.000 0.000; Cl -1.961 0.115 -0.245"}}, {"species": "Cl", "spin_in_ωB97M-V": "doublet"}], "relaxed_again_in_plane_waves": {"method": "From the same search, relaxed in rev-vdW-DF2 with the spin held, and with vibrations by finite differences. Its entropy is harmonic, at 1 bar, with softer modes raised to 50 cm⁻¹.", "species": [{"species": "Cl2", "in_rev-vdW-DF2": {"spin": "singlet", "entropy_at_298_K_J_per_mol_K": 223, "wavenumbers_cm⁻¹_(imaginary_as_negative)": "528"}}]}, "run_times": ["search over shapes, conformers and spins, with the learned potential OrbMol-v2 (2 atoms): 9 s on 4 vCPUs (AMD EPYC).", "rev-vdW-DF2 relaxations and vibrations in plane waves, in the DFT code (2 atoms): 70 s on 8 vCPUs (AMD EPYC).", "single points in four functionals in plane waves, in the DFT code, 3 runs (1 to 2 atoms): 36 to 276 s each on 8 vCPUs (AMD EPYC).", "PBE0-D3(BJ) relaxations and vibrations, in the DFT code, 2 runs (1 to 2 atoms): 5 to 7 s each on 4 vCPUs (AMD EPYC).", "single points in four functionals, with PBE0's charges and bond orders, in the DFT code, 2 runs (1 to 2 atoms): 4 to 12 s each on 4 vCPUs (AMD EPYC).", "survey of the ways to fall apart, with the learned potential OrbMol-v2 (2 atoms): 21 s on 4 vCPUs (AMD EPYC).", "CCSD(T) in a triple-zeta basis, and MP2 in a quadruple-zeta one, in the DFT code, 2 runs (1 to 2 atoms): 3 to 6 s each on 4 vCPUs (AMD EPYC)."]}